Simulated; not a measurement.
{"formula": "Sr3Fe2RuO9", "space_group": "P-3m1", "property": "magnetic ground state among collinear orders", "method": {"name": "r²SCAN+U (U = 2.5 eV on Fe)", "program": "dft", "known_error": "On oxides and halides with a U in our tests, it told rightly whether a magnet has a net moment or is an antiferromagnet in 158 of 184, missed measured ordered moments by 0.3 μB on average, and gave an order to 10 of 11 that really have none. Its competing phases and elements may have used any of our builds. Put on one zero, their energies agreed within 0.13 meV per atom in nine of ten, but about one magnetic run in fifty ended in another state."}, "notes": ["The moments are spins alone, and a site's is that within a sphere whose radius is about 0.4 of its atom's shortest bond. That holds only a third to three quarters of a 4d or 5d ion's spin.", "A label such as O1 counts that element's sites, in the structure's order.", "The polarisation is averaged over about 0.1 eV."], "caution": "Some of these results are doubtful; see the notes after them.", "values": {"magnetic_order": "ferrimagnetic", "kind_of_order_is_decided_in_this_method": true, "net_moment_μB_per_formula_unit": 6.0, "magnetisation_T": 0.39, "site_moments_μB": {"Fe": 3.73, "Ru": -1.41, "O1": 0.08, "O2": -0.06}, "spin_polarisation_at_fermi_level_percent": 100, "whole_band_gap_of_the_insulating_spin_eV": 1.58, "list_of_orders": [{"order": "the ground state's order (spins opposed in none of the Fe–Fe pairs at 3.86 Å and all of the Fe–Ru pairs at 3.93 Å)", "energy_meV_per_magnetic_atom": -20}, {"order": "spins opposed in none of the Fe–Fe pairs at 3.86 Å and half of the Fe–Ru pairs at 3.93 Å", "energy_meV_per_magnetic_atom": -11.4}, {"order": "spins opposed in 1/3 of the Fe–Fe pairs at 3.86 Å and 2/3 of the Fe–Ru pairs at 3.93 Å", "energy_meV_per_magnetic_atom": -6.8}, {"order": "parallel spins", "energy_meV_per_magnetic_atom": 0}, {"order": "spins opposed in all of the Fe–Fe pairs at 3.86 Å and all of the Fe–Ru pairs at 3.93 Å", "energy_meV_per_magnetic_atom": 92}]}, "structure": {"cell": {"a": 5.513, "c": 6.772}, "sites": [["Sr", "1a", 0, 0, 0], ["Sr", "2d", "1/3", "2/3", 0.3293], ["Fe", "2d", "1/3", "2/3", 0.838], ["Ru", "1b", 0, 0, 0.5], ["O", "3e", 0.5, 0, 0], ["O", "6i", 0.1655, 0.8345, 0.665]], "relaxed_in": "r²SCAN+U (U = 2.5 eV on Fe)", "starting_structure": "a calculated one from the Alexandria database"}, "ground_state": {"method": "r²SCAN+U", "program": "dft", "energy_above_hull_meV_per_atom": 17}, "notes_on_the_results": {"notes": ["By their coarse meshes of k-points, the list's energies can be several meV off.", "In r²SCAN the crystal comes out antiferromagnetic instead.", "Spins are parallel out to 3.87 Å, and opposed in all of the Fe–Ru pairs at 3.92 Å and in all at 5.50 Å. The pairs that O bridges at over 140° are Fe–O–Fe at 3.87 Å (180°), all parallel; and Fe–O–Ru at 3.92 Å (179°), all opposed.", "This is the lowest state found from 11 collinear starts. The list's distances and energies, per Fe or Ru atom, are from rougher runs with fewer k-points, on the structure relaxed from parallel spins. With the two compared states relaxed and with the full k-points, this state lies 23 meV per Fe or Ru atom below parallel spins. The list leaves out further states, from −4.9 up.", "The electrons with a U may settle in several states, and this is the lowest that a search found in this cell.", "It is a half-metal, with its gap in the minority spin.", "The crystal comes out as a metal with its U, which suits insulators: a U favours moments, and an order of charges or orbitals that would open a gap can be missed.", "The ground state leaves out spin–orbit coupling, which is strong on Ru, and can change or remove the moments, and with them the order and any gap."]}}